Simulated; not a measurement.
{"material": "In₀.₂₅Al₀.₇₅Sb/Zn₀.₅Mg₀.₅Te on Zn₀.₅Mg₀.₅Te(110)", "family": "junctions between semiconductors of different families", "design": {"substrate": "Zn0.5Mg0.5Te", "face": "110", "first": "In0.25Al0.75Sb", "second": "Zn0.5Mg0.5Te"}, "junction": "In₀.₂₅Al₀.₇₅Sb/Zn₀.₅Mg₀.₅Te on Zn₀.₅Mg₀.₅Te(110)", "substrate": "Zn0.5Mg0.5Te", "face": "110", "method": "VASP. Each layer is strained to the substrate's lattice and relaxed in r²SCAN+rVV10. Its band edges are HSE06's, plus the shift that spin–orbit coupling gives the valence edge in r²SCAN. A superlattice of the two, relaxed in r²SCAN, lines them up. An alloy's conduction edge is the centre of its lowest unfolded valley. Its valence edge comes from the centre of its cell's three top levels, split again by the standard three-band formula, with its parents' calculated splitting under this strain and the cell's own strength of spin–orbit coupling.", "check_against_measurements": {"summary": "Against 14 measured junctions between families, the barrier for holes missed by 0.38 eV on average and by up to 0.75. Ten have germanium or its tin alloy as one side, six of them from one laboratory, and all ten steps came out too large in size. Only two join a III–V to a II–VI, and both came out about 0.2 eV too small. The other two, with silicon and copper chloride, came out 0.6 eV too small, and silicon-rich layers were left out of these rules after that was seen. Ten were measured on (001), where the offset depends on the interface's make-up, and all were calculated on (110). Barriers for electrons missed by 0.34 on average, their changes were no better than predicting none, and the gaps weren't scored.", "properties": {"barrier for holes": {"bar": "missed, with values 0.38 eV off on average against a bar of 0.34, though its error in a change is 0.17 where predicting no change has 0.49", "least_change_taken_as_resolved": "0.65 eV"}}, "failed": {"barrier for electrons": "an error in a change of 0.34 eV, against a bar of 0.17 and 0.33 for predicting no change"}}, "limits": "The atoms are at rest and the interfaces abrupt. Each layer is taken as coherent and uniform, whether or not it could be grown so. This method's gaps are mostly too small, by up to about 0.3 eV in cubic III–V compounds, 0.5 in cubic II–VI ones and 0.9 in ZnO, so it can close a narrow gap that is really open. Real interfaces between families mix and dope each other, which is left out. Against the centre of the top levels in cells of 256 atoms, in r²SCAN without spin–orbit coupling, an alloy's valence edge was mostly within 0.04 eV, but up to 0.12 too low in alloys of very unlike anions, whose highest, partly localised level lay up to 0.18 above it. The small cell also mixes the valleys, so the conduction edge can lie 0.3 eV above the cell's lowest level, and is then uncertain by about 0.1.", "definition": "A barrier is the step in energy that a carrier meets in passing from the first layer into the second, as the mean of the superlattice's two interfaces. For electrons it is the second layer's conduction edge less the first's, and for holes the first layer's valence edge less the second's.", "barriers_eV": {"HSE06": {"electrons": 0.068, "holes": 1.026}, "HSE06 with spin–orbit coupling": {"electrons": 0.068, "holes": 0.965}}, "alignment_as_calculated": "of type I, with both carriers in the first layer, though its smaller barrier is near enough to zero for the method's error to change the type", "first_layer": {"material": "In0.25Al0.75Sb", "cell": "one special quasirandom structure of 32 atoms", "unstrained_a_by_Vegards_law_A": 6.255, "mean_strain_in_plane_percent": 0.22, "strain_along_growth_axis_percent": -0.24, "mean_tensile_stress_in_plane_GPa": 0.3, "mean_bond_lengths_A": {"Al–Sb": 2.681, "In–Sb": 2.804}, "band_gap_eV": {"HSE06": 1.581, "HSE06 with spin–orbit coupling": 1.379}, "HSE06_valleys_above_conduction_edge_eV": {"L": [0.0, 0.0, 0.04, 0.05], "Γ": [0.07], "Δ": [0.1, 0.1, 0.09], "X": [0.15, 0.13, 0.13]}, "splitting_of_top_two_valence_bands_from_its_parents_under_this_strain_eV": 0.018, "small_cells_own_highest_level_above_the_valence_edge_eV": 0.011, "structure_before_relaxing": {"cell_A": [[8.866, 0.0, 0.0], [0.0, 12.538, 0.0], [0.0, 0.0, 8.834]], "symbols": ["In", "Sb", "In", "Sb", "Al", "Sb", "Al", "Sb", "Al", "Sb", "In", "Sb", "Al", "Sb", "Al", "Sb", "Al", "Sb", "In", "Sb", "Al", "Sb", "Al", "Sb", "Al", "Sb", "Al", "Sb", "Al", "Sb", "Al", "Sb"], "positions_A": [[0.0, 0.0, 1.104], [0.0, 1.567, 3.313], [2.216, 3.134, 3.313], [2.216, 4.702, 1.104], [0.0, 0.0, 5.521], [0.0, 1.567, 7.73], [2.216, 3.134, 7.73], [2.216, 4.702, 5.521], [0.0, 6.269, 1.104], [0.0, 7.836, 3.313], [2.216, 9.404, 3.313], [2.216, 10.971, 1.104], [0.0, 6.269, 5.521], [0.0, 7.836, 7.73], [2.216, 9.404, 7.73], [2.216, 10.971, 5.521], [4.433, 0.0, 1.104], [4.433, 1.567, 3.313], [6.649, 3.134, 3.313], [6.649, 4.702, 1.104], [4.433, 0.0, 5.521], [4.433, 1.567, 7.73], [6.649, 3.134, 7.73], [6.649, 4.702, 5.521], [4.433, 6.269, 1.104], [4.433, 7.836, 3.313], [6.649, 9.404, 3.313], [6.649, 10.971, 1.104], [4.433, 6.269, 5.521], [4.433, 7.836, 7.73], [6.649, 9.404, 7.73], [6.649, 10.971, 5.521]]}, "structure_after_relaxing": {"cell_A": [[8.866, 0.0, 0.0], [0.0, 12.538, 0.0], [0.0, 0.0, 8.824]], "symbols": ["In", "Sb", "In", "Sb", "Al", "Sb", "Al", "Sb", "Al", "Sb", "In", "Sb", "Al", "Sb", "Al", "Sb", "Al", "Sb", "In", "Sb", "Al", "Sb", "Al", "Sb", "Al", "Sb", "Al", "Sb", "Al", "Sb", "Al", "Sb"], "positions_A": [[-0.018, -0.024, 1.056], [-0.0, 1.494, 3.394], [2.236, 3.156, 3.32], [2.217, 4.777, 1.02], [-0.017, -0.024, 5.564], [-0.007, 1.665, 7.638], [2.233, 3.157, 7.708], [2.225, 4.797, 5.597], [-0.012, 6.288, 1.064], [-0.082, 7.766, 3.309], [2.228, 9.379, 3.329], [2.3, 10.952, 1.012], [-0.012, 6.292, 5.555], [0.0, 7.88, 7.722], [2.229, 9.383, 7.705], [2.215, 11.027, 5.611], [4.451, -0.023, 1.058], [4.433, 1.419, 3.306], [6.63, 3.156, 3.32], [6.649, 4.757, 1.009], [4.448, -0.023, 5.557], [4.444, 1.59, 7.719], [6.636, 3.15, 7.709], [6.64, 4.778, 5.61], [4.445, 6.285, 1.061], [4.515, 7.744, 3.316], [6.636, 9.376, 3.327], [6.566, 10.876, 1.096], [4.444, 6.287, 5.552], [4.433, 7.859, 7.709], [6.637, 9.384, 7.708], [6.648, 10.951, 5.529]]}}, "second_layer": {"material": "Zn0.5Mg0.5Te", "cell": "one special quasirandom structure of 32 atoms", "unstrained_a_by_Vegards_law_A": 6.269, "mean_strain_in_plane_percent": 0.0, "strain_along_growth_axis_percent": -0.03, "mean_tensile_stress_in_plane_GPa": -0.0, "mean_bond_lengths_A": {"Mg–Te": 2.777, "Zn–Te": 2.655}, "band_gap_eV": {"HSE06": 2.675, "HSE06 with spin–orbit coupling": 2.411}, "HSE06_valleys_above_conduction_edge_eV": {"Γ": [0.0], "L": [0.55, 0.57, 0.57, 0.55], "X": [0.59, 0.59, 0.56], "Δ": [0.68, 0.68, 0.64]}, "splitting_of_top_two_valence_bands_from_its_parents_under_this_strain_eV": 0.0, "small_cells_own_highest_level_above_the_valence_edge_eV": 0.002, "structure_before_relaxing": {"cell_A": [[8.866, 0.0, 0.0], [0.0, 12.538, 0.0], [0.0, 0.0, 8.866]], "symbols": ["Zn", "Te", "Zn", "Te", "Mg", "Te", "Zn", "Te", "Zn", "Te", "Zn", "Te", "Zn", "Te", "Mg", "Te", "Mg", "Te", "Zn", "Te", "Mg", "Te", "Mg", "Te", "Zn", "Te", "Mg", "Te", "Mg", "Te", "Mg", "Te"], "positions_A": [[0.0, 0.0, 1.108], [0.0, 1.567, 3.325], [2.216, 3.134, 3.325], [2.216, 4.702, 1.108], [0.0, 0.0, 5.541], [0.0, 1.567, 7.757], [2.216, 3.134, 7.757], [2.216, 4.702, 5.541], [0.0, 6.269, 1.108], [0.0, 7.836, 3.325], [2.216, 9.404, 3.325], [2.216, 10.971, 1.108], [0.0, 6.269, 5.541], [0.0, 7.836, 7.757], [2.216, 9.404, 7.757], [2.216, 10.971, 5.541], [4.433, 0.0, 1.108], [4.433, 1.567, 3.325], [6.649, 3.134, 3.325], [6.649, 4.702, 1.108], [4.433, 0.0, 5.541], [4.433, 1.567, 7.757], [6.649, 3.134, 7.757], [6.649, 4.702, 5.541], [4.433, 6.269, 1.108], [4.433, 7.836, 3.325], [6.649, 9.404, 3.325], [6.649, 10.971, 1.108], [4.433, 6.269, 5.541], [4.433, 7.836, 7.757], [6.649, 9.404, 7.757], [6.649, 10.971, 5.541]]}, "structure_after_relaxing": {"cell_A": [[8.866, 0.0, 0.0], [0.0, 12.538, 0.0], [0.0, 0.0, 8.863]], "symbols": ["Zn", "Te", "Zn", "Te", "Mg", "Te", "Zn", "Te", "Zn", "Te", "Zn", "Te", "Zn", "Te", "Mg", "Te", "Mg", "Te", "Zn", "Te", "Mg", "Te", "Mg", "Te", "Zn", "Te", "Mg", "Te", "Mg", "Te", "Mg", "Te"], "positions_A": [[0.047, 0.064, 1.152], [0.01, 1.669, 3.254], [2.197, 3.188, 3.308], [2.204, 4.7, 1.118], [0.039, 0.032, 5.514], [0.079, 1.571, 7.839], [2.176, 3.181, 7.795], [2.148, 4.622, 5.549], [0.016, 6.216, 1.127], [0.071, 7.732, 3.316], [2.169, 9.34, 3.278], [2.133, 10.971, 1.191], [0.042, 6.209, 5.505], [-0.0, 7.652, 7.748], [2.184, 9.36, 7.781], [2.219, 10.865, 5.445], [4.405, 0.044, 1.14], [4.443, 1.759, 3.317], [6.691, 3.196, 3.287], [6.638, 4.785, 1.182], [4.405, 0.036, 5.49], [4.336, 1.651, 7.747], [6.664, 3.165, 7.781], [6.736, 4.701, 5.459], [4.389, 6.219, 1.148], [4.348, 7.836, 3.239], [6.676, 9.37, 3.284], [6.742, 11.08, 1.111], [4.417, 6.239, 5.515], [4.432, 7.745, 7.848], [6.68, 9.366, 7.797], [6.652, 10.967, 5.541]]}}, "superlattice_before_relaxing": {"cell_A": [[8.866, 0.0, 0.0], [0.0, 12.538, 0.0], [0.0, 0.0, 35.374]], "symbols": ["In", "Sb", "In", "Sb", "Al", "Sb", "Al", "Sb", "Al", "Sb", "In", "Sb", "Al", "Sb", "Al", "Sb", "Al", "Sb", "In", "Sb", "Al", "Sb", "Al", "Sb", "Al", "Sb", "Al", "Sb", "Al", "Sb", "Al", "Sb", "In", "Sb", "In", "Sb", "Al", "Sb", "Al", "Sb", "Al", "Sb", "In", "Sb", "Al", "Sb", "Al", "Sb", "Al", "Sb", "In", "Sb", "Al", "Sb", "Al", "Sb", "Al", "Sb", "Al", "Sb", "Al", "Sb", "Al", "Sb", "Zn", "Te", "Zn", "Te", "Mg", "Te", "Zn", "Te", "Zn", "Te", "Zn", "Te", "Zn", "Te", "Mg", "Te", "Mg", "Te", "Zn", "Te", "Mg", "Te", "Mg", "Te", "Zn", "Te", "Mg", "Te", "Mg", "Te", "Mg", "Te", "Zn", "Te", "Zn", "Te", "Mg", "Te", "Zn", "Te", "Zn", "Te", "Zn", "Te", "Zn", "Te", "Mg", "Te", "Mg", "Te", "Zn", "Te", "Mg", "Te", "Mg", "Te", "Zn", "Te", "Mg", "Te", "Mg", "Te", "Mg", "Te"], "positions_A": [[8.847, 12.514, 1.056], [8.866, 1.494, 3.394], [2.236, 3.156, 3.32], [2.217, 4.777, 1.02], [8.849, 12.514, 5.564], [8.859, 1.665, 7.638], [2.233, 3.157, 7.708], [2.225, 4.797, 5.597], [8.854, 6.288, 1.064], [8.783, 7.766, 3.309], [2.228, 9.379, 3.329], [2.3, 10.952, 1.012], [8.853, 6.292, 5.555], [0.0, 7.88, 7.722], [2.229, 9.383, 7.705], [2.215, 11.027, 5.611], [4.451, 12.515, 1.058], [4.433, 1.419, 3.306], [6.63, 3.156, 3.32], [6.649, 4.757, 1.009], [4.448, 12.515, 5.557], [4.444, 1.59, 7.719], [6.636, 3.15, 7.709], [6.64, 4.778, 5.61], [4.445, 6.285, 1.061], [4.515, 7.744, 3.316], [6.636, 9.376, 3.327], [6.566, 10.876, 1.096], [4.444, 6.287, 5.552], [4.433, 7.859, 7.709], [6.637, 9.384, 7.708], [6.648, 10.951, 5.529], [8.847, 12.514, 9.881], [8.866, 1.494, 12.218], [2.236, 3.156, 12.144], [2.217, 4.777, 9.844], [8.849, 12.514, 14.389], [8.859, 1.665, 16.462], [2.233, 3.157, 16.532], [2.225, 4.797, 14.421], [8.854, 6.288, 9.888], [8.783, 7.766, 12.133], [2.228, 9.379, 12.154], [2.3, 10.952, 9.836], [8.853, 6.292, 14.379], [0.0, 7.88, 16.546], [2.229, 9.383, 16.53], [2.215, 11.027, 14.436], [4.451, 12.515, 9.882], [4.433, 1.419, 12.13], [6.63, 3.156, 12.145], [6.649, 4.757, 9.833], [4.448, 12.515, 14.381], [4.444, 1.59, 16.543], [6.636, 3.15, 16.533], [6.64, 4.778, 14.434], [4.445, 6.285, 9.885], [4.515, 7.744, 12.14], [6.636, 9.376, 12.151], [6.566, 10.876, 9.921], [4.444, 6.287, 14.377], [4.433, 7.859, 16.533], [6.637, 9.384, 16.533], [6.648, 10.951, 14.353], [0.047, 0.064, 18.801], [0.01, 1.669, 20.902], [2.197, 3.188, 20.956], [2.204, 4.7, 18.766], [0.039, 0.032, 23.162], [0.079, 1.571, 25.488], [2.176, 3.181, 25.443], [2.148, 4.622, 23.198], [0.016, 6.216, 18.775], [0.071, 7.732, 20.964], [2.169, 9.34, 20.926], [2.133, 10.971, 18.839], [0.042, 6.209, 23.153], [8.866, 7.652, 25.396], [2.184, 9.36, 25.43], [2.219, 10.865, 23.094], [4.405, 0.044, 18.789], [4.443, 1.759, 20.965], [6.691, 3.196, 20.936], [6.638, 4.785, 18.831], [4.405, 0.036, 23.138], [4.336, 1.651, 25.396], [6.664, 3.165, 25.43], [6.736, 4.701, 23.108], [4.389, 6.219, 18.797], [4.348, 7.836, 20.887], [6.676, 9.37, 20.933], [6.742, 11.08, 18.76], [4.417, 6.239, 23.163], [4.432, 7.745, 25.497], [6.68, 9.366, 25.445], [6.652, 10.967, 23.19], [0.047, 0.064, 27.664], [0.01, 1.669, 29.765], [2.197, 3.188, 29.819], [2.204, 4.7, 27.629], [0.039, 0.032, 32.025], [0.079, 1.571, 34.35], [2.176, 3.181, 34.306], [2.148, 4.622, 32.06], [0.016, 6.216, 27.638], [0.071, 7.732, 29.827], [2.169, 9.34, 29.789], [2.133, 10.971, 27.702], [0.042, 6.209, 32.016], [8.866, 7.652, 34.259], [2.184, 9.36, 34.293], [2.219, 10.865, 31.956], [4.405, 0.044, 27.652], [4.443, 1.759, 29.828], [6.691, 3.196, 29.798], [6.638, 4.785, 27.693], [4.405, 0.036, 32.001], [4.336, 1.651, 34.259], [6.664, 3.165, 34.292], [6.736, 4.701, 31.97], [4.389, 6.219, 27.659], [4.348, 7.836, 29.75], [6.676, 9.37, 29.796], [6.742, 11.08, 27.622], [4.417, 6.239, 32.026], [4.432, 7.745, 34.359], [6.68, 9.366, 34.308], [6.652, 10.967, 32.052]]}, "superlattice_after_relaxing": {"cell_A": [[8.866, 0.0, 0.0], [0.0, 12.538, 0.0], [0.0, 0.0, 35.374]], "symbols": ["In", "Sb", "In", "Sb", "Al", "Sb", "Al", "Sb", "Al", "Sb", "In", "Sb", "Al", "Sb", "Al", "Sb", "Al", "Sb", "In", "Sb", "Al", "Sb", "Al", "Sb", "Al", "Sb", "Al", "Sb", "Al", "Sb", "Al", "Sb", "In", "Sb", "In", "Sb", "Al", "Sb", "Al", "Sb", "Al", "Sb", "In", "Sb", "Al", "Sb", "Al", "Sb", "Al", "Sb", "In", "Sb", "Al", "Sb", "Al", "Sb", "Al", "Sb", "Al", "Sb", "Al", "Sb", "Al", "Sb", "Zn", "Te", "Zn", "Te", "Mg", "Te", "Zn", "Te", "Zn", "Te", "Zn", "Te", "Zn", "Te", "Mg", "Te", "Mg", "Te", "Zn", "Te", "Mg", "Te", "Mg", "Te", "Zn", "Te", "Mg", "Te", "Mg", "Te", "Mg", "Te", "Zn", "Te", "Zn", "Te", "Mg", "Te", "Zn", "Te", "Zn", "Te", "Zn", "Te", "Zn", "Te", "Mg", "Te", "Mg", "Te", "Zn", "Te", "Mg", "Te", "Mg", "Te", "Zn", "Te", "Mg", "Te", "Mg", "Te", "Mg", "Te"], "positions_A": [[8.859, 12.477, 1.226], [8.86, 1.592, 3.459], [2.234, 3.244, 3.364], [2.214, 4.809, 1.034], [8.846, 12.593, 5.621], [8.855, 1.746, 7.694], [2.227, 3.242, 7.756], [2.219, 4.884, 5.644], [8.846, 6.275, 1.164], [8.782, 7.865, 3.331], [2.225, 9.48, 3.372], [2.312, 10.969, 1.01], [8.85, 6.38, 5.579], [-0.003, 7.955, 7.756], [2.224, 9.46, 7.766], [2.212, 11.106, 5.672], [4.425, 12.529, 1.201], [4.43, 1.512, 3.376], [6.623, 3.253, 3.375], [6.647, 4.798, 1.044], [4.445, 12.59, 5.609], [4.44, 1.678, 7.754], [6.635, 3.235, 7.768], [6.639, 4.865, 5.671], [4.449, 6.269, 1.198], [4.507, 7.838, 3.369], [6.629, 9.474, 3.384], [6.54, 10.925, 1.149], [4.44, 6.371, 5.601], [4.43, 7.937, 7.761], [6.636, 9.459, 7.765], [6.646, 11.027, 5.594], [8.848, 12.596, 9.941], [8.866, 1.575, 12.284], [2.239, 3.239, 12.212], [2.214, 4.851, 9.9], [8.848, 12.591, 14.45], [8.87, 1.656, 16.583], [2.217, 3.18, 16.517], [2.216, 4.904, 14.483], [8.853, 6.364, 9.921], [8.781, 7.855, 12.154], [2.233, 9.456, 12.227], [2.3, 11.028, 9.9], [8.851, 6.392, 14.396], [0.0, 7.899, 16.597], [2.203, 9.42, 16.58], [2.22, 11.107, 14.517], [4.446, 12.597, 9.904], [4.43, 1.493, 12.146], [6.624, 3.235, 12.223], [6.648, 4.833, 9.9], [4.45, 12.607, 14.395], [4.436, 1.692, 16.509], [6.655, 3.175, 16.559], [6.652, 4.87, 14.513], [4.441, 6.358, 9.932], [4.517, 7.814, 12.186], [6.63, 9.454, 12.184], [6.561, 10.962, 9.964], [4.449, 6.388, 14.441], [4.434, 7.933, 16.612], [6.665, 9.421, 16.518], [6.646, 11.028, 14.379], [0.032, 0.065, 18.645], [0.008, 1.576, 20.847], [2.194, 3.107, 20.9], [2.218, 4.693, 18.746], [0.031, -0.042, 23.11], [0.076, 1.494, 25.428], [2.177, 3.099, 25.388], [2.144, 4.538, 23.148], [0.014, 6.268, 18.651], [0.065, 7.645, 20.951], [2.172, 9.238, 20.893], [2.13, 10.906, 18.808], [0.038, 6.13, 23.133], [8.865, 7.58, 25.368], [2.188, 9.272, 25.363], [2.216, 10.798, 23.04], [4.415, 0.009, 18.705], [4.444, 1.672, 20.928], [6.695, 3.116, 20.871], [6.649, 4.725, 18.752], [4.396, -0.027, 23.118], [4.346, 1.576, 25.376], [6.669, 3.092, 25.363], [6.732, 4.621, 23.044], [4.415, 6.274, 18.632], [4.356, 7.741, 20.859], [6.674, 9.268, 20.893], [6.74, 10.98, 18.691], [4.412, 6.145, 23.123], [4.437, 7.668, 25.44], [6.681, 9.288, 25.381], [6.644, 10.898, 23.125], [0.046, -0.022, 27.598], [0.013, 1.583, 29.697], [2.204, 3.101, 29.753], [2.209, 4.625, 27.574], [0.037, -0.035, 31.964], [0.088, 1.572, 34.234], [2.205, 3.19, 34.354], [2.163, 4.511, 32.004], [0.015, 6.144, 27.612], [0.073, 7.661, 29.802], [2.172, 9.275, 29.716], [2.143, 10.894, 27.622], [0.054, 6.095, 31.97], [8.863, 7.623, 34.193], [2.214, 9.3, 34.194], [2.217, 10.806, 31.871], [4.412, -0.025, 27.633], [4.448, 1.661, 29.835], [6.694, 3.11, 29.726], [6.639, 4.705, 27.627], [4.397, -0.033, 32.042], [4.349, 1.536, 34.365], [6.656, 3.113, 34.232], [6.734, 4.612, 31.891], [4.393, 6.152, 27.61], [4.352, 7.764, 29.708], [6.677, 9.299, 29.76], [6.738, 10.99, 27.57], [4.413, 6.119, 31.945], [4.44, 7.654, 34.272], [6.656, 9.32, 34.277], [6.65, 10.906, 32.013]]}, "run_times": ["r²SCAN+rVV10 relaxation of a strained layer in VASP, 2 runs (32 atoms): 1,238 to 2,421 s each on 16 vCPUs (AMD EPYC).", "r²SCAN and HSE06 levels of a strained layer in VASP, 2 runs (32 atoms): 812 to 1,390 s each on 16 vCPUs (AMD EPYC).", "r²SCAN levels of a strained layer, without and with spin–orbit coupling, in VASP, 2 runs (32 atoms): 862 to 1,222 s each on 16 vCPUs (AMD EPYC).", "r²SCAN relaxation of the superlattice in VASP (128 atoms): 3,293 s on 60 vCPUs (AMD EPYC)."]}